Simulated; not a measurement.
{"material": "amorphous TiO₂", "defect": "W in place of Ti", "method": "These results are calculated by density functional theory, in the hybrid HSE06 unless a key names another functional. The film is modelled by 6 periodic cells, with no surface, which were chosen from 8 for a low energy and a wide gap. First the learned potential PET-MAD-S 1.6 quenched them from the melt at about 50 K/ps, with springs to keep hot anions from pairing. r²SCAN then aged each by keeping whichever of over 100 local disturbances lowered it, and r²SCAN+rVV10 relaxed it to zero stress. Plain r²SCAN then relaxed its atoms once more. Each site is a random Ti atom of a cell. The film only relaxes about the defect, and isn't melted or annealed with it, so an impurity that was there during growth may be bonded otherwise. Our plane-wave PAW DFT code relaxed each charge at fixed volume and spin, first in r²SCAN (500 eV) from distorted starts and from the neighbouring charges' structures, and then in HSE06 (450 eV) from the best of those, at Γ. Spin–orbit coupling and zero-point motion are left out. Charged cells have Kumagai and Oba's correction, and vertical levels that of Gake et al., both in our own code, with the film's dielectric constants from perturbation theory in r²SCAN, at Γ in one to three of its cells.", "known_error": "In our tests, mostly on vacancies, H and main-group guests in oxides and nitrides, a site's thermodynamic level in HSE06 moved by 0.05 eV in VASP at the same structures (root mean square), by 0.2 in a cell four times as large, and by 0.2 with 60% more starts, which moved a mean of six sites by 0.1. Most hardly moved, and a few by 1 eV or more. Those starts moved HSE06's vertical levels by 0.4 eV, and formation energies in both HSE06 and r²SCAN by 0.2, apart from two sites in Si₃N₄. Where we compared them, HSE06's gaps of such cells lay from about 1.5 eV under measured ones (SiO₂ and AlN) to about 1 over (Nb₂O₅), so whether a level near an edge is in a real film's gap isn't settled.", "check_against_measurements": "In HSE06, eleven vertical levels in amorphous oxides were 0.9 eV from measured absorption, photoemission and detrapping energies (root mean square), which misses our bar of 0.6, though an absorption also has the attraction that these leave out. The error in a change was 1.2 eV, against 2.1 for predicting none. HSE06's thermodynamic levels in two silicate glasses failed against redox potentials in melts: under 80% of pairs were in order, and changes were worse than predicting none. A melt compensates each charge and these cells don't, and the errors follow the defect's charge, by about 1 eV for each unit.", "definitions": "A level is the Fermi level at which two relaxed charges are equal in energy, whatever barrier lies between them. A vertical level keeps the atoms of its first charge, and has no attraction between electron and hole. Each method's edges are its own highest filled and lowest empty levels of the same cell with nothing added. They can be tail states, and they and the film's own traps can lie on the miscoordinated atoms that a fast quench leaves. U is the level at which a charge gains an electron less that at which it loses one. It is given only at sites where every carrier is on or beside the defect, and the spin on the W changes in both steps with no bond between anions made or broken, so its mean needn't be the difference of the mean levels. A carrier counts as spread if under about half of it lies in a sphere of 15 atoms' volume. So small a cell can't hold a shallow, hydrogen-like state. A state with no unpaired electron is spin-restricted. Each method has its own state of each charge, which is the lowest that it found, except that one with a spread carrier has to be 0.7 eV lower to count, and one with a carrier trapped elsewhere 0.5 eV. Charges that weren't tried can be lower, as the film itself can trap further carriers. A bond is any contact within 0.45 Å of the covalent radii's sum that no third atom bridges at over 80°. Formation energies have the Fermi level at the method's own valence edge, and exchange atoms with bcc W and ω-Ti. They leave out what the glass itself gained, where undoing the defect shows a gain. If the W held all the change, its formal valence would be the charge plus 4.", "charges_tried": ["+2", "+1", "0", "−1"], "sites": 6, "levels": [{"charges": "+2/+1", "above_valence_edge_in_hse06_ev": {"mean": 3.41, "standard_deviation": 0.14, "sites": 6}, "below_conduction_edge_in_hse06_ev": {"mean": 0.83, "standard_deviation": 0.14, "sites": 6}, "above_valence_edge_by_site_in_hse06_ev": [3.43, 3.41, 3.39, 3.39, 3.65, 3.21], "above_valence_edge_where_all_carriers_are_on_or_beside_the_defect_in_hse06_ev": {"mean": 3.42, "standard_deviation": 0.18, "sites": 4}, "above_valence_edge_in_r2scan_ev": {"mean": 2.7, "standard_deviation": 0.1, "sites": 6}, "notes_on_hse06": ["At 2 of the 6 sites a carrier lies mainly on the film's atoms beyond the defect's first neighbours at charge +1, in a trap that the film has anyway or that the defect made."]}, {"charges": "+1/0", "above_valence_edge_in_hse06_ev": {"mean": 3.66, "standard_deviation": 0.28, "sites": 6}, "below_conduction_edge_in_hse06_ev": {"mean": 0.59, "standard_deviation": 0.26, "sites": 6}, "above_valence_edge_by_site_in_hse06_ev": [3.46, 4.0, 3.99, 3.61, 3.34, 3.52], "above_valence_edge_where_all_carriers_are_on_or_beside_the_defect_in_hse06_ev": {"mean": 3.66, "standard_deviation": 0.29, "sites": 3}, "above_valence_edge_in_r2scan_ev": {"mean": 2.93, "standard_deviation": 0.12, "sites": 6}, "notes_on_hse06": ["At 1 of the 6 sites a carrier lies mainly on the film's atoms beyond the defect's first neighbours at charge +1, in a trap that the film has anyway or that the defect made.", "At 1 of the 6 sites a carrier lies mainly on the film's atoms beyond the defect's first neighbours at charge +1 and 0, in a trap that the film has anyway or that the defect made.", "At 1 of the 6 sites a carrier lies mainly on the film's atoms beyond the defect's first neighbours at charge 0, in a trap that the film has anyway or that the defect made."]}, {"charges": "0/−1", "above_valence_edge_in_hse06_ev": {"mean": 3.51, "standard_deviation": 0.17, "sites": 6}, "below_conduction_edge_in_hse06_ev": {"mean": 0.73, "standard_deviation": 0.19, "sites": 6}, "above_valence_edge_by_site_in_hse06_ev": [3.56, 3.4, 3.25, 3.71, 3.65, 3.51], "above_valence_edge_in_r2scan_ev": {"mean": 2.87, "standard_deviation": 0.16, "sites": 6}, "notes_on_hse06": ["At 4 of the 6 sites a carrier lies mainly on the film's atoms beyond the defect's first neighbours at charge −1, in a trap that the film has anyway or that the defect made.", "At 2 of the 6 sites a carrier lies mainly on the film's atoms beyond the defect's first neighbours at charge 0 and −1, in a trap that the film has anyway or that the defect made."]}, {"charges": "+2/0", "above_valence_edge_in_hse06_ev": {"mean": 3.53, "standard_deviation": 0.14, "sites": 6}, "below_conduction_edge_in_hse06_ev": {"mean": 0.71, "standard_deviation": 0.11, "sites": 6}, "above_valence_edge_by_site_in_hse06_ev": [3.45, 3.71, 3.69, 3.5, 3.49, 3.37], "above_valence_edge_where_all_carriers_are_on_or_beside_the_defect_in_hse06_ev": {"mean": 3.55, "standard_deviation": 0.17, "sites": 4}, "above_valence_edge_in_r2scan_ev": {"mean": 2.82, "standard_deviation": 0.06, "sites": 6}, "notes_on_hse06": ["At 2 of the 6 sites a carrier lies mainly on the film's atoms beyond the defect's first neighbours at charge 0, in a trap that the film has anyway or that the defect made."]}, {"charges": "+1/−1", "above_valence_edge_in_hse06_ev": {"mean": 3.58, "standard_deviation": 0.09, "sites": 6}, "below_conduction_edge_in_hse06_ev": {"mean": 0.66, "standard_deviation": 0.08, "sites": 6}, "above_valence_edge_by_site_in_hse06_ev": [3.51, 3.7, 3.62, 3.66, 3.5, 3.52], "above_valence_edge_in_r2scan_ev": {"mean": 2.9, "standard_deviation": 0.06, "sites": 6}, "notes_on_hse06": ["At 4 of the 6 sites a carrier lies mainly on the film's atoms beyond the defect's first neighbours at charge −1, in a trap that the film has anyway or that the defect made.", "At 2 of the 6 sites a carrier lies mainly on the film's atoms beyond the defect's first neighbours at charge +1 and −1, in a trap that the film has anyway or that the defect made."]}], "vertical_levels": [{"from_charge": "+2", "to_charge": "+1", "above_valence_edge_in_hse06_ev": {"mean": 4.05, "standard_deviation": 0.09, "sites": 3}, "below_conduction_edge_in_hse06_ev": {"mean": 0.19, "standard_deviation": 0.04, "sites": 3}, "above_valence_edge_by_site_in_hse06_ev": [4.09, null, 4.11, null, null, 3.95], "notes_on_hse06": ["At 3 of the 6 sites there is no value, as a carrier lay away from the defect, the orbital nearest the gap wasn't the defect's, the changed state wasn't found on it, or a calculation failed. The mean leaves such sites out."]}, {"from_charge": "+1", "to_charge": "+2", "above_valence_edge_in_hse06_ev": {"mean": 2.51, "standard_deviation": 0.17, "sites": 4}, "below_conduction_edge_in_hse06_ev": {"mean": 1.72, "standard_deviation": 0.17, "sites": 4}, "above_valence_edge_by_site_in_hse06_ev": [2.58, null, 2.43, null, 2.72, 2.33], "notes_on_hse06": ["At 2 of the 6 sites there is no value, as a carrier lay away from the defect, the orbital nearest the gap wasn't the defect's, the changed state wasn't found on it, or a calculation failed. The mean leaves such sites out."]}, {"from_charge": "0", "to_charge": "+1", "above_valence_edge_in_hse06_ev": {"mean": 2.74, "standard_deviation": 0.3, "sites": 4}, "below_conduction_edge_in_hse06_ev": {"mean": 1.5, "standard_deviation": 0.31, "sites": 4}, "above_valence_edge_by_site_in_hse06_ev": [2.36, 2.75, 3.1, null, null, 2.77], "notes_on_hse06": ["At 2 of the 6 sites there is no value, as a carrier lay away from the defect, the orbital nearest the gap wasn't the defect's, the changed state wasn't found on it, or a calculation failed. The mean leaves such sites out."]}], "u_by_charge_in_hse06_ev": {"+1": {"mean": 0.32, "standard_deviation": 0.29, "sites": 3}}, "states_in_hse06": [{"charge": "+2", "sites_where_it_is_the_lowest_of_the_charges_tried_somewhere_in_the_gap": 6, "sites_by_unpaired_electrons": {"0": 6}, "bonds_of_the_added_W": {"O": {"mean_number": 5.8, "mean_length_angstrom": 1.92}}, "formation_energy_in_r2scan_ev": {"mean": -1.24, "standard_deviation": 0.29, "sites": 6}}, {"charge": "+1", "sites_by_where_its_carriers_lie": {"on or beside the defect": 4, "some trapped elsewhere in the film": 2}, "sites_where_it_is_the_lowest_of_the_charges_tried_somewhere_in_the_gap": 5, "sites_by_unpaired_electrons": {"1": 6}, "sites_by_element_with_most_spin": {"W": 4, "Ti": 2}, "the_guests_spin_and_bonds_are_of": "the 4 of these sites with no carrier elsewhere", "spin_on_the_added_W_where_the_state_has_unpaired_electrons": {"mean": 0.62, "standard_deviation": 0.06, "sites": 4}, "bonds_of_the_added_W": {"O": {"mean_number": 6.0, "mean_length_angstrom": 1.96}}, "formation_energy_in_r2scan_ev": {"mean": 1.46, "standard_deviation": 0.22, "sites": 6}}, {"charge": "0", "sites_by_where_its_carriers_lie": {"on or beside the defect": 4, "some trapped elsewhere in the film": 2}, "sites_where_it_is_the_lowest_of_the_charges_tried_somewhere_in_the_gap": 3, "sites_by_unpaired_electrons": {"0": 3, "2": 3}, "sites_by_element_with_most_spin": {"Ti": 2, "W": 1}, "the_guests_spin_and_bonds_are_of": "the 4 of these sites with no carrier elsewhere", "spin_on_the_added_W_where_the_state_has_unpaired_electrons": {"mean": 1.32, "sites": 1}, "bonds_of_the_added_W": {"O": {"mean_number": 5.8, "mean_length_angstrom": 1.98}}, "formation_energy_in_r2scan_ev": {"mean": 4.39, "standard_deviation": 0.24, "sites": 6}}, {"charge": "−1", "sites_by_where_its_carriers_lie": {"some trapped elsewhere in the film": 6}, "sites_where_it_is_the_lowest_of_the_charges_tried_somewhere_in_the_gap": 6, "sites_by_unpaired_electrons": {"1": 3, "3": 3}, "sites_by_element_with_most_spin": {"Ti": 5, "W": 1}, "spin_on_the_added_W_where_the_state_has_unpaired_electrons": {"mean": 0.26, "standard_deviation": 0.64, "sites": 6}, "bonds_of_the_added_W": {"O": {"mean_number": 5.7, "mean_length_angstrom": 1.95}}, "formation_energy_in_r2scan_ev": {"mean": 7.26, "standard_deviation": 0.16, "sites": 6}}], "film": {"cells": 6, "atoms_in_a_cell": {"O": 72, "Ti": 36}, "atoms_of_all_its_cells_by_number_of_bonds_in_r2scan": {"O": {"2": 92, "3": 292, "4": 48}, "Ti": {"4": 3, "5": 57, "6": 137, "7": 19}}, "density_in_r2scan_rvv10_g_per_cm3": 3.85, "static_dielectric_constant_in_r2scan": 33.0, "electronic_dielectric_constant_in_r2scan": 5.6, "gap_in_hse06_ev": 4.24, "gap_in_r2scan_ev": 2.98, "cells_found_to_trap_one_hole_stably_with_nothing_added_in_hse06": "6 of 6", "level_of_that_hole_above_valence_edge_in_hse06_ev": {"mean": 1.12, "standard_deviation": 0.08, "sites": 6}, "cells_found_to_trap_one_electron_stably_with_nothing_added_in_hse06": "6 of 6", "level_of_that_electron_above_valence_edge_in_hse06_ev": {"mean": 3.54, "standard_deviation": 0.08, "sites": 6}}, "run_times": ["a batch of r²SCAN relaxations in our DFT code, 88 runs (108 atoms): 12 to 848 s each on 16 vCPUs (AMD EPYC).", "a batch of HSE06 relaxations in our DFT code, 38 runs (108 atoms): 40 to 1,552 s each on 16 vCPUs (AMD EPYC).", "a batch of HSE06 single points in our DFT code, 5 runs (108 atoms): 48 to 363 s each on 16 vCPUs (AMD EPYC)."]}